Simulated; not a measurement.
{"formula": "Sc8Co2Ru", "space_group": "C2/m", "property": "Bader charges", "method": {"name": "r²SCAN, with Bader's analysis of the density", "program": "our DFT code", "known_error": "In our tests on over 100 crystals, our DFT code's and VASP's mean charges of an element differed by 0.01 e in the median, and by about 0.3 e at most, in perchlorates, where our DFT code's match a calculation with all the electrons."}, "notes": ["Sites are numbered by element in the order of the structure's list, and are given only where an element's atoms differ by 0.05 e or more.", "A Bader charge is not an oxidation state: in a salt it's usually smaller, and in an alloy it also counts how the atoms share the space.", "Our own script averages the atoms' charges, and gives any maximum of the density on a bond between two like atoms of a non-metal or metalloid to those atoms.", "Electrons between the atoms, as in an electride, count as an atom's unless the density has a maximum there.", "The remaining notes are on the crystal's structure and ground state.", "r²SCAN puts the magnetic metals Cr, Fe and Co too low in energy beside many of their compounds, so one that has been made can seem unstable, most of all where that element is among its competing phases."], "structure": {"cell": {"a": 15.64, "b": 4.604, "c": 6.247, "beta": 108.36}, "sites": [["Sc", "4i", 0.0985, 0, 0.4601], ["Sc", "4i", 0.1719, 0, 0.9712], ["Sc", "4i", 0.3028, 0, 0.687], ["Sc", "4i", 0.4663, 0, 0.2067], ["Co", "4i", 0.3174, 0, 0.3111], ["Ru", "2a", 0, 0, 0]], "relaxed_in": "r²SCAN", "starting_structure": "a calculated one from the Alexandria database"}, "values": {"mean_charges_e": {"Sc": 1.22, "Co": -3.05, "Ru": -3.64}, "charges_of_unlike_sites_e": {"Sc1": 1.2, "Sc2": 1.25, "Sc3": 1.19, "Sc4": 1.24}, "mean_basin_volumes_Å3": {"Sc": 13.6, "Co": 32.2, "Ru": 40.6}}, "ground_state": {"method": "r²SCAN", "program": "our DFT code", "energy_above_hull_meV_per_atom": 39, "magnetic_order": "none"}, "run_times": {"this_property": ["Our DFT code, r²SCAN single point with Bader charges (11 atoms, 432 k-points): 24 s on 16 vCPUs (AMD EPYC)."]}}